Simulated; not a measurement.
{"formula": "C12H12CoN10O2S2", "space_group": "P2_1/c", "property": "magnetic ground state among collinear orders", "method": {"name": "r²SCAN+rVV10", "program": "dft", "known_error": "On insulators without a U in our tests, it told rightly whether a magnet has a net moment or is an antiferromagnet in 124 of 135, missed measured ordered moments by 0.4 μB on average, and gave an order to 9 of 22 that really have none. Its competing phases and elements may have used any of our builds. Put on one zero, their energies agreed within 0.13 meV per atom in nine of ten, but about one magnetic run in fifty ended in another state."}, "notes": ["The moments are spins alone, and a site's is that within a sphere whose radius is about 0.4 of its atom's shortest bond.", "This is the lowest state found from seven collinear starts.", "Without a U, the gap in r²SCAN+rVV10 of a compound with moments on an open d shell can be several times too narrow."], "caution": "Some of these results are doubtful; see the notes after them.", "values": {"magnetic_order": "ferromagnetic", "kind_of_order_is_decided_in_this_method": false, "net_moment_μB_per_formula_unit": 3.0, "magnetisation_T": 0.083, "site_moments_μB": {"Co": 2.58}}, "structure": {"cell": {"a": 8.336, "b": 12.449, "c": 9.557, "beta": 121.39}, "sites": [["Co", "2a", 0, 0, 0], ["C", "4e", 0.083, 0.1449, 0.7794], ["C", "4e", 0.1397, 0.5406, 0.8756], ["C", "4e", 0.1992, 0.6055, 0.1336], ["C", "4e", 0.3138, 0.6601, 0.5242], ["C", "4e", 0.3403, 0.5311, 0.2051], ["C", "4e", 0.3731, 0.037, 0.6051], ["O", "4e", 0.1957, 0.1214, 0.1356], ["N", "4e", 0.0228, 0.5644, 0.7175], ["N", "4e", 0.0437, 0.1746, 0.6314], ["N", "4e", 0.0988, 0.6079, 0.9682], ["N", "4e", 0.2138, 0.599, 0.5362], ["N", "4e", 0.2751, 0.033, 0.4426], ["H", "4e", 0.1402, 0.1928, 0.1234], ["H", "4e", 0.1963, 0.1815, 0.889], ["H", "4e", 0.1647, 0.6637, 0.1982], ["H", "4e", 0.2633, 0.1059, 0.253], ["H", "4e", 0.4281, 0.5267, 0.337], ["H", "4e", 0.4849, 0.0961, 0.661], ["S", "4e", 0.4508, 0.7439, 0.5062]], "relaxed_in": "r²SCAN+rVV10", "starting_structure": "a measured one from the Crystallography Open Database"}, "ground_state": {"method": "r²SCAN+rVV10", "program": "dft", "energy_above_hull_meV_per_atom": 240}, "notes_on_the_results": {"notes": ["Its volume ends 6% smaller than in the measured structure from which it began. The calculation leaves out thermal and zero-point expansion.", "The magnetic order is undecided, since the lowest states are too close to rank with confidence. One of them has opposed spins and no net moment, and the values are for another. The spins lie 7.8 Å or more apart and hardly couple, so they would be paramagnetic at all but the lowest temperatures."]}}